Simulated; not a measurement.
{"formula": "YRuPtGe2", "space_group": "I-4m2", "property": "Bader charges", "method": {"name": "r²SCAN, with Bader's analysis of the density", "program": "our DFT code", "known_error": "In our tests on over 100 crystals, our DFT code's and VASP's mean charges of an element differed by 0.01 e in the median, and by about 0.3 e at most, in perchlorates, where our DFT code's match a calculation with all the electrons."}, "notes": ["A Bader charge is not an oxidation state: in a salt it's usually smaller, and in an alloy it also counts how the atoms share the space.", "Our own script averages the atoms' charges, and gives any maximum of the density on a bond between two like atoms of a non-metal or metalloid to those atoms.", "Electrons between the atoms, as in an electride, count as an atom's unless the density has a maximum there.", "The values leave out spin–orbit coupling."], "structure": {"cell": {"a": 4.133, "c": 10.361}, "sites": [["Y", "2a", 0, 0, 0], ["Ru", "2c", 0, 0.5, 0.25], ["Pt", "2d", 0, 0.5, 0.75], ["Ge", "4e", 0, 0, 0.3795]], "relaxed_in": "r²SCAN", "starting_structure": "a calculated one from the Alexandria database"}, "values": {"mean_charges_e": {"Y": 1.77, "Ru": -0.49, "Pt": -1.09, "Ge": -0.1}, "mean_basin_volumes_Å3": {"Y": 15.5, "Ru": 18.5, "Pt": 21.4, "Ge": 16.6}}, "ground_state": {"method": "r²SCAN", "program": "our DFT code", "energy_above_hull_meV_per_atom": 29, "magnetic_order": "none"}, "run_times": {"this_property": ["Our DFT code, r²SCAN single point with Bader charges (5 atoms, 972 k-points): 22 s on 4 vCPUs (AMD EPYC)."]}}